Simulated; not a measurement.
{"formula": "Sb2Te", "space_group": "P-3m1", "property": "dilute substitutional solute", "of": {"solute": "Sn"}, "method": {"name": "r²SCAN+rVV10 supercell, relaxed in a fixed cell and corrected for its strain", "program": "dft", "known_error": "In pure non-magnetic metals, plain r²SCAN missed 22 measured heats of solution by 0.13 eV on average and up to 0.5, 32 changes of volume by 0.6 Å³ and up to 3.8, with transition metals' the worst, and 18 bindings with a vacancy by 0.07 eV and up to 0.2, and all three heats at saturation were 0.3 to 0.7 eV too high; no compound was checked."}, "notes": ["One atom of Sn took the place of one of Sb or Te in a supercell of 63 atoms that repeats every 11.4 Å, and the atoms were relaxed in the fixed cell. Each of five unlike sites was calculated.", "An element's sites are numbered in the order in which the structure lists them.", "The values leave out spin–orbit coupling."], "caution": "Some of these results are doubtful; see the notes after them.", "values": {"replaces": "Sb", "site": ["Sb", "2d", "1/3", "2/3", 0.11], "heat_of_solution_from_its_element_eV": -0.55, "chemical_potential_of_the_replaced_atom_for_that_heat_from_its_element_eV": 0.0, "heat_of_solution_at_saturation_eV": -0.14, "change_of_volume_Å3_per_solute_atom": -2.7}, "structure": {"cell": {"a": 4.31, "c": 17.787}, "sites": [["Sb", "2c", 0, 0, 0.3489], ["Sb", "2d", "1/3", "2/3", 0.11], ["Sb", "2d", "1/3", "2/3", 0.4343], ["Te", "1a", 0, 0, 0], ["Te", "2d", "1/3", "2/3", 0.7948]], "relaxed_in": "r²SCAN+rVV10", "starting_structure": "a calculated one from the Materials Project"}, "ground_state": {"method": "r²SCAN+rVV10", "program": "dft", "energy_above_hull_meV_per_atom": 6, "magnetic_order": "none"}, "notes_on_the_results": {"notes": ["Its heat of solution on Sb2 is −0.55 eV, counted from grey Sn (space group Fd-3m), so dissolving it gives off heat. That is for the growth of the host that favours the solute most, with a chemical potential, counted from the element at 0 K, of 0.00 eV for Sb, in equilibrium with elemental Sb. The heat would be 0.04 eV on Sb3, 0.05 eV on Sb1, 0.11 eV on Te2 and 0.44 eV on Te1, in the growth that favours each. At saturation the heat on Sb2 is −0.14 eV, with chemical potentials, counted from the elements at 0 K, of −0.40 eV for Sn and 0.00 eV for Sb, in equilibrium with elemental Sb, solid Sb₈Te₉ and solid SnSb₆Te₁₀ (structure by analogy). That heat depends on how stable solid SnSb₆Te₁₀ really is, for which only a predicted structure was used. With little or no cost even then, it may dissolve far beyond the dilute limit, or form a compound that isn't listed. r²SCAN+rVV10 puts grey tin about 0.1 eV too low beside the metal, which raises a heat that is counted from it.", "With the Sn on Sb2, relaxing moves the nearest atoms: 6 Te by 0.03 Å outwards. The Sn ends 0.02 Å off the site, and as nearest neighbours has 6 Te at 3.05 to 3.19 Å. By the cell's stress and the host's bulk modulus, each atom of Sn would shrink the crystal by 2.7 Å³, or 8% of a mean atom's volume. The solute is set against the supercell relaxed without it, which lies 0.02 eV above the undistorted crystal. This state has no moments, and no run started with one on the solute.", "On Sb3 the Sn would change the volume by −2.5 Å³, and has 6 Sb at 2.92 to 3.34 Å. On Sb1 it would change the volume by −2.6 Å³, and has 3 Sb at 2.94 Å and 3 Te at 3.45 Å. On Te2 it would change the volume by −7.7 Å³, and has 6 Sb at 2.95 to 3.32 Å. On Te1 it would change the volume by −10.0 Å³, and has 6 Sb at 3.00 Å.", "No site between the atoms was calculated. Each cell was relaxed again after the Sn had been pushed 0.3 Å off its place, so that no symmetry could hold it. That gained no more than 0.02 eV. A lower form may still have been missed. Zero-point motion and the entropy of vibrations are left out.", "Only the neutral solute was calculated. The host's bands only touch or overlap slightly, so the real crystal may have a gap, and a charged solute may then cost less.", "The remaining notes are on the crystal's structure and ground state.", "The ground state's bands, in r²SCAN+rVV10, touch or overlap only slightly, and that functional can close a real gap."]}, "run_times": {"this_property": ["Choice of a supercell: 4 s on 16 vCPUs (Intel Xeon).", "r²SCAN+rVV10 single point, 3 runs (9 atoms, 168 k-points): 12 to 13 s each on 4 vCPUs (AMD EPYC), summing to 38 s.", "r²SCAN+rVV10 single point, 15 runs (63 atoms): from 38 s (9 k-points, spin-polarised) to 65 s (24 k-points) on 16 vCPUs (AMD EPYC), summing to 14 min.", "r²SCAN+rVV10 relaxation in a fixed cell, 15 runs (63 atoms, 9 k-points): from 41 s (6 steps) to 1.8 min (5 steps) on 16 vCPUs (AMD EPYC), summing to 18 min.", "Together these used 8.7 vCPU-hours.", "Its runs, timed or not, include those on the perfect crystal, but not any shared ones behind its elements' energies and its competing phases."]}}